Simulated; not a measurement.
{"formula": "SrMgRu2Ge2", "space_group": "P4mm", "property": "orbital make-up of the electronic states", "method": {"name": "r²SCAN, with Löwdin's projections of the states", "program": "our DFT code", "known_error": "In our tests on 61 crystals, our DFT code and VASP agreed within 0.05 eV on a centre and 1 point on a share nine times in ten, but another choice of orbitals often changes a share by 10 to 60% of itself, and typically moves a centre by 0.1 eV, or by 0.3 for an early metal's d and 0.7 for a metal's p."}, "notes": ["Our DFT code projects the states on free atoms' orbitals, made orthogonal by Löwdin's method, and our own script averages over energy, so counts and shares are approximate.", "A shell's centre is the mean energy of the middle 80% of its filled states, over all its element's atoms, and its marks are the means around their 10% and 90% points. Its count includes its share of the bonds, so a formally empty shell has one too.", "Energies are from the Fermi level, and states are counted down to −12 eV, or −17 for Ge 4s and Ge 4p. A shell may have gaps between its marks, so its centre is a mean and needn't be a level. Weight in a distant band can pull a mark far out, and the centre too.", "Densities of states are of both spins, and are converged to about 5%, except beside narrow peaks and in dips. Those at the Fermi level are averaged over about 0.1 eV, so beside a steep edge they take in its tail.", "The rest of the states lies in shells that aren't named, such as most elements' outer s, or in no orbital, as between the atoms. Most metals' empty p shells aren't projected on, so their neighbours' counts and shares take in part of that weight.", "The empty d shell of Sr is projected on for the shares, and not for the counts.", "The d shell of Sr is wide enough to take in part of the neighbours' states, so its weight at the Fermi level can be too high."], "values": {"filled_shells": {"Ru 4d": {"electrons_per_atom": 7.7, "centre_eV": -2.07, "lower_mark_eV": -4.4, "upper_mark_eV": -0.5}, "Ge 4s": {"electrons_per_atom": 1.5, "centre_eV": -8.87, "lower_mark_eV": -9.8, "upper_mark_eV": -5.1}, "Ge 4p": {"electrons_per_atom": 3.1, "centre_eV": -3.03, "lower_mark_eV": -4.8, "upper_mark_eV": -0.8}}, "states_at_the_fermi_level_per_eV_per_atom": 0.36, "mean_states_per_eV_per_atom_in_ranges_from_the_fermi_level": {"−1.5 to 0 eV": 0.95, "−0.3 to 0 eV": 0.54, "0 to 0.3 eV": 0.22, "0 to 1.5 eV": 0.33}, "shares_at_the_fermi_level_percent": {"Ru 4d": 48, "Ge 4p": 26, "Sr 4d": 11, "Ge 4s": 3, "the rest": 12}, "states_at_the_fermi_level_per_eV_per_atom_of_its_element": {"Sr 4d": 0.24, "Ru 4d": 0.52, "Ge 4s": 0.032, "Ge 4p": 0.29}}, "structure": {"cell": {"a": 4.308, "c": 6.589}, "sites": [["Sr", "1a", 0, 0, 0], ["Mg", "1b", 0.5, 0.5, 0.3714], ["Ru", "2c", 0.5, 0, 0.645], ["Ge", "1a", 0, 0, 0.4774], ["Ge", "1b", 0.5, 0.5, 0.8409]], "relaxed_in": "r²SCAN", "starting_structure": "a calculated one from the Open Quantum Materials Database"}, "ground_state": {"method": "r²SCAN", "program": "our DFT code", "energy_above_hull_meV_per_atom": 53, "magnetic_order": "none"}, "notes_on_the_results": {"notes": ["Within 1.5 eV of the Fermi level the density of states, per eV and atom and averaged over about 0.1 eV, is highest (1.42) at −1.10 eV. It stays above half of that from −1.53 to −0.33 eV, which reaches beyond those 1.5 eV. Within 1.5 eV of the Fermi level it is lowest (0.18) at +0.20 eV."]}, "run_times": {"this_property": ["Our DFT code, r²SCAN single point with density of states, 2 runs (6 atoms, 384 k-points, 2,250-point k-mesh for the density of states): 43 to 44 s each on 4 vCPUs (AMD EPYC).", "Of these, the runs added for the analysis of the shells (methods run: r²SCAN) used 2.9 vCPU-minutes.", "Of these, the runs added for the analysis of the Fermi level (methods run: r²SCAN) used 2.9 vCPU-minutes.", "A calculation may also rest on runs that weren't added for it."]}}